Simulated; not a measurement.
{"formula": "Ba3Ga2N4", "space_group": "Pnna", "property": "infrared spectrum", "method": {"name": "r²SCAN, from the harmonic vibrations at Γ and the Born charges", "program": "dft", "known_error": "In our tests of r²SCAN on 200 measured infrared and Raman lines of 41 crystals, half of the frequencies were within 1.6% and nine in ten within 7%, soft ones worst, but no intensity was compared with a measurement."}, "notes": ["By symmetry, the optical modes are 12Ag + 13B1g + 15B2g + 14B3g, seen in Raman spectra alone; 12B1u + 14B2u + 13B3u, seen in infrared spectra alone; and 12Au, seen in neither.", "The lines are at their harmonic, transverse frequencies. Stability away from Γ wasn't calculated. Only some are described one by one, mostly the strongest. Intensities are areas, averaged over directions and for a mole of the formula as it's written. A relative one has the largest as 100, and is null where symmetry forbids the line. Brackets give the direction of the field that is absorbed. Only the main shares of the kinetic energy are given. A line with no motion named may still stretch bonds.", "The remaining notes are on the crystal's structure and ground state.", "The gap in r²SCAN is typically 20 to 30% too narrow, by our tests."], "caution": "Some of these results are doubtful; see the notes after them.", "structure": {"cell": {"a": 6.21, "b": 10.493, "c": 10.064}, "sites": [["Ba", "4c", 0.25, 0, 0.094], ["Ba", "8e", 0.1102, 0.1557, 0.413], ["Ga", "4c", 0.25, 0, 0.7701], ["Ga", "4d", 0.6638, 0.25, 0.25], ["N", "8e", 0.0217, 0.0964, 0.6716], ["N", "8e", 0.1403, 0.647, 0.6283]], "relaxed_in": "r²SCAN", "starting_structure": "a measured one from the Crystallography Open Database"}, "values": {"infrared_active_lines": 39, "strongest_line_cm-1": 389, "its_intensity_km_per_mol": 1821, "total_intensity_km_per_mol": 9617, "highest_polar_longitudinal_frequency_cm-1": 611, "lines": [{"frequency_cm-1": 27, "symmetry": "B2u (∥ b)", "relative_intensity": 2, "raman_active": false, "kinetic_energy": "Ba 71%, Ga 17%"}, {"frequency_cm-1": 140, "symmetry": "B3u (∥ a)", "relative_intensity": 24, "raman_active": false, "kinetic_energy": "Ga 44%, Ba 36%, N 20%"}, {"frequency_cm-1": 326, "symmetry": "B1u (∥ c)", "relative_intensity": 38, "raman_active": false, "kinetic_energy": "N 81%, Ga 18%"}, {"frequency_cm-1": 389, "symmetry": "B2u (∥ b)", "relative_intensity": 100, "raman_active": false, "kinetic_energy": "N 84%, Ga 16%", "motion": "stretches Ga–N"}, {"frequency_cm-1": 411, "symmetry": "B3u (∥ a)", "relative_intensity": 53, "raman_active": false, "kinetic_energy": "N 87%", "motion": "stretches Ga–N"}, {"frequency_cm-1": 418, "symmetry": "B2u (∥ b)", "relative_intensity": 83, "raman_active": false, "kinetic_energy": "N 83%, Ga 16%", "motion": "stretches Ga–N"}, {"frequency_cm-1": 419, "symmetry": "B1u (∥ c)", "relative_intensity": 36, "raman_active": false, "kinetic_energy": "N 92%", "motion": "stretches Ga–N"}, {"frequency_cm-1": 469, "symmetry": "B3u (∥ a)", "relative_intensity": 45, "raman_active": false, "kinetic_energy": "N 91%", "motion": "stretches Ga–N"}, {"frequency_cm-1": 496, "symmetry": "B1u (∥ c)", "relative_intensity": 23, "raman_active": false, "kinetic_energy": "N 88%", "motion": "stretches Ga–N"}, {"frequency_cm-1": 611, "symmetry": "B1g", "relative_intensity": null, "raman_active": true, "kinetic_energy": "N 96%", "motion": "stretches Ga–N"}], "all_absorbing_lines_cm-1": [27, 46, 54, 65, 67, 78, 86, 92, 99, 104, 116, 134, 140, 141, 141, 175, 178, 186, 188, 220, 224, 233, 275, 283, 323, 326, 326, 389, 411, 418, 419, 447, 469, 496, 522, 553, 563, 577, 599], "their_relative_intensities": [2, 1, 1, 2, 7, 1, 3, 2, 1, 0, 0, 13, 24, 20, 0, 1, 2, 4, 1, 1, 1, 1, 0, 0, 21, 0, 38, 100, 53, 83, 36, 21, 45, 23, 4, 2, 13, 0, 0]}, "ground_state": {"method": "r²SCAN", "program": "dft", "energy_above_hull_meV_per_atom": 0, "magnetic_order": "none"}, "notes_on_the_results": {"notes": ["The second strongest line, at 418 cm⁻¹, is 83% as strong as the strongest, so a small error could make them change places.", "The Born charges, as means over directions and each element's atoms, are 2.75 for Ba, 2.23 for Ga and −3.18 for N."]}, "run_times": {"this_property": ["r²SCAN DFPT Γ-point phonons, permittivity and Born charges with their ground state (36 atoms, 24 k-points, 96-point k-mesh for the field's response in a reduced basis): 4.4 min on one H100 GPU."]}}